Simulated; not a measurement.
{"formula": "Nb3Co2Si", "space_group": "Fd-3m", "property": "plasma frequency and Fermi velocity", "method": {"name": "r²SCAN", "program": "The DFT code and BoltzTraP2 26.3.1", "known_error": "In our tests on 28 metals, its plasma frequencies missed the measured ones by 13% in the median and were mostly too high, most of all in the magnets Fe and FeSn, at 1.7 and 2.6 times the measured."}, "notes": ["BoltzTraP2 interpolated the bands from 364 irreducible k-points. The sums over the Fermi surface are at 300 K, without spin–orbit coupling. The plasma frequency is Drude's, unscreened. All electrons are taken to have one mean free path λ, which isn't calculated. Correlations that make electrons heavier are left out.", "These are the figures of the magnetic order that is given, and can change much with that order.", "The remaining notes are on the crystal's structure and ground state.", "r²SCAN puts the magnetic metals Cr, Fe and Co too low in energy beside many of their compounds, so one that has been made can seem unstable, most of all where that element is among its competing phases.", "r²SCAN can give a metal moments that are too large, or that the real one lacks, and can choose the wrong order."], "values": {"plasma_frequency_eV": 1.74, "rms_fermi_velocity_1e5_m_per_s": 1.51, "resistivity_times_mean_free_path_1e-16_ohm_m2": 27.1, "spin_polarisation_of_current_percent": 24}, "structure": {"origin_choice": 2, "cell": {"a": 11.143}, "sites": [["Nb", "48f", 0.4234, 0.125, 0.125], ["Co", "32e", 0.2057, 0.2057, 0.2057], ["Si", "16c", 0, 0, 0]], "relaxed_in": "r²SCAN", "starting_structure": "a calculated one from the Materials Project"}, "ground_state": {"method": "r²SCAN", "program": "dft", "energy_above_hull_meV_per_atom": 64, "magnetic_order": "ferromagnetic"}, "notes_on_the_results": {"notes": ["The mean plasma frequency is 1.37 eV for the majority spin and 1.07 eV for the minority spin, which add in squares. In these sums the two spins have 0.49 and 0.24 states per eV and atom, with root-mean-square velocities of 1.45 and 1.63 × 10⁵ m/s. With one relaxation time, the current's spin polarisation is 24%, in favour of the majority spin."]}, "run_times": {"this_property": ["r²SCAN single point with band energies, 14 runs (24 atoms, 8×8×8 k-mesh, spin-polarised): from 30 s (bands at 16 k-points) to 98 s (bands at 182 k-points) on 16 vCPUs (AMD EPYC), summing to 16 min.", "BoltzTraP2, band interpolation and Boltzmann transport, 5 runs (24 atoms): from 10 s (29 bands, 16 irreducible k-points) to 17 s (29 bands, 364 irreducible k-points) on 4 vCPUs (AMD EPYC), summing to 60 s.", "Together these used 4.4 vCPU-hours."]}}